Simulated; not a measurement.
{"formula": "RbF", "space_group": "Fm-3m", "property": "infrared spectrum", "method": {"name": "r²SCAN, from the harmonic vibrations at Γ and the Born charges", "program": "dft", "known_error": "In our tests of r²SCAN on 200 measured infrared and Raman lines of 41 crystals, half of the frequencies were within 1.6% and nine in ten within 7%, soft ones worst, but no intensity was compared with a measurement."}, "notes": ["By symmetry, the optical modes are T1u, seen in infrared spectra alone.", "The lines are at their harmonic, transverse frequencies. Stability away from Γ wasn't calculated. Intensities are areas, averaged over directions and for a mole of the formula as it's written. A relative one has the largest as 100. Only the main shares of the kinetic energy are given.", "The remaining notes are on the crystal's structure and ground state.", "The gap of a halide in r²SCAN is typically 25 to 35% too narrow, by our tests."], "values": {"infrared_active_lines": 1, "strongest_line_cm-1": 158, "its_intensity_km_per_mol": 268, "total_intensity_km_per_mol": 268, "highest_polar_longitudinal_frequency_cm-1": 273, "lines": [{"frequency_cm-1": 158, "symmetry": "T1u", "relative_intensity": 100, "raman_active": false, "kinetic_energy": "F 82%, Rb 18%"}]}, "measured": ["The measured highest infrared-active phonon that isn't an LO mode is 156 cm⁻¹, by far-infrared transmission, on a film (Fuller, thesis, 1965).", "A measured frequency includes anharmonicity, which a harmonic one leaves out, and a mode that the measurement doesn't see can lie higher.", "Measured: zone-centre LO phonon 286 cm⁻¹ (infrared reflectivity oscillator fit).", "Measured: zone-centre LO phonon 286 cm⁻¹ (NaCl structure, 80 K, inelastic neutron scattering)."], "structure": {"cell": {"a": 5.635}, "sites": [["Rb", "4a", 0, 0, 0], ["F", "4b", 0.5, 0.5, 0.5]], "relaxed_in": "r²SCAN", "starting_structure": "a measured one from the Crystallography Open Database"}, "ground_state": {"method": "r²SCAN", "program": "dft", "energy_above_hull_meV_per_atom": 0, "magnetic_order": "none"}, "notes_on_the_results": {"notes": ["The Born charges, as means over directions and each element's atoms, are 1.19 for Rb and −1.19 for F. A flat surface's strongest phonon polariton, at which the permittivity is −1, lies at 241 cm⁻¹."]}, "run_times": {"this_property": ["r²SCAN DFPT Γ-point phonons, permittivity and Born charges with their ground state (2 atoms, 6×6×6 k-mesh, further k-points of its own for the field's response): 15 s on 4 vCPUs (Intel Xeon)."]}}